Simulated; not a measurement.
{"formula": "SrPt2Sb2", "space_group": "P4/nmm", "property": "phonon-limited electrical resistivity", "method": {"name": "An attempt at harmonic phonons and their coupling to the electrons by linear response in r²SCAN, without spin–orbit coupling", "program": "dft", "known_error": "In our tests, several metals that have been made had an imaginary phonon in PBEsol, and of the 48 that didn't, three had one in r²SCAN."}, "values": {"resistivity_300K_microohm_cm": null}, "structure": {"origin_choice": 2, "cell": {"a": 4.71, "c": 10.55}, "sites": [["Sr", "2c", 0.25, 0.25, 0.2402], ["Pt", "2a", 0.75, 0.25, 0], ["Pt", "2c", 0.25, 0.25, 0.6239], ["Sb", "2b", 0.75, 0.25, 0.5], ["Sb", "2c", 0.25, 0.25, 0.8743]], "relaxed_in": "r²SCAN", "starting_structure": "a calculated one from the Materials Cloud three-dimensional crystals database, as copied in the data set Massive Atomic Diversity"}, "ground_state": {"method": "r²SCAN", "program": "dft", "energy_above_hull_meV_per_atom": 2, "magnetic_order": "none"}, "notes_on_the_results": {"notes": ["No value is given. In r²SCAN it has an imaginary harmonic phonon, of 6.0i meV at Γ. The crystal may distort, or be held by its atoms' own motion, or the functional may be wrong. Over the two modes of that frequency, Pt has 65% of the atoms' mean square displacement and Sb 34%. That displacement is 100% in the plane of a and b. Of the mean square motion between Pt and its nearest neighbours (Sb), 2% is along the bonds and the rest across them. Spin–orbit coupling is left out, which may matter with Pt."]}, "run_times": {"this_property": ["r²SCAN single point, 2 runs (10 atoms): 7 s (75 k-points) and 18 s (384 k-points) on 4 vCPUs (AMD EPYC).", "r²SCAN relaxation (10 atoms, 192 k-points, 2 steps): 8 s on 16 vCPUs (AMD EPYC).", "r²SCAN DFPT electron–phonon coupling with its ground state, Boltzmann resistivity and Eliashberg equations, stopped early after an imaginary phonon (10 atoms, 64 k-points, 8-point q-mesh): 74 s on 60 vCPUs (Intel Xeon).", "Together these used 78 vCPU-minutes."]}}